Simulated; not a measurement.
{"formula": "TiCoNiGe", "space_group": "F-43m", "property": "optical response and colour of a metal", "method": {"name": "r²SCAN", "program": "dft", "known_error": "In our tests on 21 metals, its reflectance near 633 nm missed the measured one by 4 percentage points in the median, but by 19 to 28 in copper, TiN and AuAl₂, and in an earlier test by 38 in VN."}, "notes": ["The spectrum is that of independent particles, without local fields or spin–orbit coupling. The free electrons' damping isn't calculated, but taken as 0.1 eV. The transitions between bands are smeared by 0.1 eV, and their lifetimes, which would smooth peaks and dips, are left out.", "A reflectance is a flat surface's at normal incidence, and the colour is that of its mirror reflection in daylight. They and ε are means over polarisations. The film is free-standing and has that mean ε, and the sunlight is AM1.5G. The sphere is far smaller than the wavelength, and a value for a range is a mean over photon energy. The dip is the lowest clear local minimum from 390 to 750 nm, and its place is only rough.", "These are the figures of the magnetic order that is given, and can change much with that order. The plasma energy and colour can be far off if the moments are false. Its magnetic order, with its orbitals, has less symmetry than the structure, and so adds to any difference between polarisations. Domains, or warmth, would average that part out.", "The lowest plasmon is taken as the first energy at which ε₁ rises through zero with an ε₂ under 2, or under 5 if that zero is sharp. The strongest peak of energy loss can lie far higher. Over 8 eV ε₁ often grazes zero, so the plasmon can be many eV wide, and another zero could have counted. Its energy hasn't been tested against measurement.", "The remaining notes are on the crystal's structure and ground state.", "r²SCAN puts the magnetic metals Cr, Fe and Co too low in energy beside many of their compounds, so one that has been made can seem unstable, most of all where that element is among its competing phases.", "r²SCAN can give a metal moments that are too large, or that the real one lacks, and can choose the wrong order."], "caution": "The crystal's structure or ground state is in some doubt; see the notes after the results.", "structure": {"cell": {"a": 5.832}, "sites": [["Ti", "4a", 0, 0, 0], ["Co", "4c", 0.25, 0.25, 0.25], ["Ni", "4d", 0.75, 0.75, 0.75], ["Ge", "4b", 0.5, 0.5, 0.5]], "relaxed_in": "r²SCAN", "starting_structure": "a calculated one from the Open Quantum Materials Database"}, "values": {"unscreened_plasma_energy_of_free_electrons_eV": 1.42, "polarisation_of_plasmon_and_onset": "in the direction in which the crystal conducts best", "lowest_plasmon_eV": 17.25, "interband_onset_eV": null, "reflectance_percent": {"450 nm": 48, "550 nm": 46, "633 nm": 40, "650 nm": 41}, "permittivity_at_633_nm": {"ε1": 8.4, "ε2": 12}, "dip_in_reflectance": {"wavelength_nm": 620, "reflectance_percent": 39}, "interband_ε2": {"0.5 eV": 38, "0.75 eV": 61, "1 eV": 43, "1.25 eV": 23, "1.5 eV": 19, "2 eV": 12, "3 eV": 19, "5 eV": 12}, "colour_CIELAB": {"L*": 72, "a*": -3, "b*": -4, "C*": 5}, "sunlight_absorbed_by_an_opaque_piece_percent": 49, "daylight_through_a_10_nm_film_percent": 27, "width_of_hyperbolic_range_eV": null, "absorption_of_a_small_sphere_in_water_um2_per_um3": {"400 to 700 nm": 9.1, "700 to 1350 nm": 5.8}, "mean_interband_ε2_from_800_to_2500_nm": 37}, "ground_state": {"method": "r²SCAN", "program": "dft", "energy_above_hull_meV_per_atom": 119, "magnetic_order": "antiferromagnetic"}, "notes_on_the_results": {"notes": ["The free electrons' plasma energy is 1.42 eV (1.6 at 37° from c, 1.6 at 40° from a and 0.9 at 55° from c). The plasmon is given for light polarised in the direction in which the crystal conducts best. That polarisation's ε₁ first rises through zero at 0.37 eV, but with an ε₂ of 59 that is too damped to count as a plasmon. The lowest zero that is sharp, or has little loss, is the plasmon at 17.25 eV.", "Up to 8 eV, the mean ε₂ of the transitions between bands has local peaks of 70 at 0.8 eV, 24 at 3.3 eV and 9.6 at 6.6 eV. For light polarised in the direction in which the crystal conducts best, the ε₂ of the transitions between bands is already over 1 at 0.3 eV, the lowest energy that is looked at, so no onset is given. A clear window, in which it stays under 1 just above the plasmon, is looked for only where the plasmon lies under 5 eV.", "At 633 nm, depending on the polarisation, the reflectance runs from 38 to 43%, a contrast of 5 points.", "Between 0.5 and 5 eV, a small sphere of it in water absorbs with its most prominent peak at 1.88 eV, where its cross-section for each volume is 9.5 μm² per μm³ and ε is 5.9 + 12i for the polarisation that absorbs most. By 5 eV that cross-section has risen further, to 44. The sphere's plasmon needs ε₁ near −3.5 and a small ε₂.", "From 1.03 eV to 1.29 eV, ε₁ is negative for one polarisation and positive for another, and that is the widest of several such stretches. But to count as hyperbolic it has to be larger in size than ε₂ in both, and no such range is 0.05 eV wide. Within that stretch it comes nearest at 1.16 eV, where ε is −7.1 + 28i at 45° from b and 6.4 + 26i at 55° from a.", "The order of its spins splits polarisations that the structure makes alike, so its contrast between polarisations and any hyperbolic range may owe something to that order, and aren't given as values.", "The remaining notes are on the crystal's structure and ground state.", "In its magnetic order, a distortion strains the crystal by up to 0.6% and shifts atoms by up to 0.03 Å, which is averaged out in the structure that is given."]}, "run_times": {"this_property": ["r²SCAN single point with independent-particle optics (8 atoms, 864 k-points, 125 bands, k·p interpolation between the k-points, spin-polarised): 2.8 min on 4 vCPUs (AMD EPYC)."]}}